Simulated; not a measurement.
{"formula": "DyErAg2Te4", "space_group": "Cmm2", "property": "relaxed structure and formation energy", "method": {"name": "r²SCAN+rVV10", "program": "our DFT code"}, "notes": ["A learned potential took the relaxation's first steps, and DFT finished it. No distortion of lower symmetry was looked for, except any that an order of spins or orbitals brings, so the crystal may be unstable against one.", "The values with spin–orbit coupling rest on a further run, with no atom moved. All the others leave it out. In our tests on six compounds, our DFT code and VASP differed by 0.01 eV per atom on average in the coupling's effect on the formation energy.", "The hull is built from a list of measured and predicted phases of these elements, in the same method. Most of those were relaxed by a learned potential and then loosely by DFT, which in a few left the potential's cell as it was.", "A label such as Te1 counts that element's sites, in the structure's order.", "Our list of phases has no other structure of this formula, so none was compared.", "Dy and Er are calculated as trivalent, with their 4f electrons held in the core, so those moments and levels are left out. Their PAW files are pslibrary's, regenerated with an added f projector that was set by agreement with VASP.", "Holding 4f in the core leaves false steps in formation energy from one lanthanide to the next. The energy above the hull mostly cancels these steps. A frozen 4f shell overstates the lanthanides' contraction. In our r²SCAN tests against measured cells, insulators' volumes were typically 2% too large with Pr or Nd and 1 to 2% too small with Dy to Tm, against 0.5% too large with Y, La or Lu.", "r²SCAN+rVV10 puts Cu's and Ag's filled d levels too high, so such a compound's gap is typically 0.6 to 1.1 eV too narrow, and can close.", "Its values with spin–orbit coupling are our DFT code's without it, plus the changes that VASP finds in r²SCAN, since our DFT code can't add it with our PAW files that hold 4f electrons in the core."], "values": {"formation_energy_eV_per_atom": -1.069, "energy_above_hull_meV_per_atom": 0, "band_gap_eV": 1.04, "gap_is_direct": false, "least_direct_gap_eV": 1.08, "density_g_per_cm3": 7.61, "volume_Å3_per_atom": 28.79, "magnetic_order_without_4f_moments": "none", "formation_energy_with_spin_orbit_eV_per_atom": -1.055, "band_gap_with_spin_orbit_eV": 0.98, "least_direct_gap_with_spin_orbit_eV": 1.01, "dimensions_of_bonding": 3, "is_polar": true, "nearest_neighbours_Å": {"Ag–Te": 2.87, "Er–Te": 2.99, "Dy–Te": 3.02}, "neighbours": {"Ag": "4 Te (2 at 2.87 and 2 at 2.88 Å), 2 Dy at 3.65 Å and 2 Er at 3.65 Å [AgTe₄ tetrahedron, angles 102 to 125°]", "Dy": "6 Te (2 at 3.02, 2 at 3.03 and 2 at 3.12 Å) and 4 Ag at 3.65 Å [DyTe₆ octahedron, angles 82 to 97°]", "Er": "6 Te (2 at 2.99, 2 at 3.01 and 2 at 3.11 Å) [ErTe₆ octahedron, angles 81 to 98°]", "Te1": "2 Ag at 2.87 Å, 2 Er at 3.01 and 3.11 Å and 1 Dy at 3.02 Å", "Te2": "2 Ag at 2.88 Å, 1 Er at 2.99 Å and 2 Dy at 3.03 and 3.12 Å"}, "lowest_mixture_of_other_formulas": [{"formula": "DyAgTe2", "space_group": "P-42_1m", "share_of_atoms": 0.5, "formation_energy_eV_per_atom": -1.078, "structure_is_from": "the Materials Project"}, {"formula": "ErAgTe2", "space_group": "P-42_1m", "share_of_atoms": 0.5, "formation_energy_eV_per_atom": -1.06, "structure_is_from": "the Materials Project"}], "energy_above_that_mixture_meV_per_atom": 0}, "structure": {"cell": {"a": 10.001, "b": 10.006, "c": 4.604}, "sites": [["Ag", "4c", 0.25, 0.25, 0], ["Dy", "2a", 0, 0, 0.1942], ["Er", "2b", 0, 0.5, 0.8024], ["Te", "4d", 0.2985, 0, 0.289], ["Te", "4e", 0, 0.204, 0.708]], "relaxed_in": "r²SCAN+rVV10", "before_relaxation": {"source": "a calculated one from the Open Quantum Materials Database", "space_group": "Cmm2", "cell": {"a": 10.017, "b": 10.055, "c": 4.703}, "sites": [["Ag", "4c", 0.25, 0.25, 0], ["Dy", "2a", 0, 0, 0.1942], ["Er", "2b", 0, 0.5, 0.8046], ["Te", "4d", 0.2998, 0, 0.2896], ["Te", "4e", 0, 0.2027, 0.7084]]}}, "notes_on_the_results": {"notes": ["Through its 4 Te, Ag shares edges with 2 Dy and 2 Er, and corners with 4 Ag (Ag–Te–Ag 121°), 2 Dy and 2 Er. Through its 6 Te, Dy shares edges with 4 Ag and 2 Dy, and corners with 4 Ag and 8 Er. Through its 6 Te, Er shares edges with 4 Ag and 2 Er, and corners with 4 Ag and 8 Dy.", "The formation energy is relative to fcc Ag, hcp Dy (taken without spin, though weak 5d moments would lower that metal by about 20 meV per atom in r²SCAN with 4f frozen), hcp Er (taken without spin, though weak 5d moments would lower that metal by about 20 meV per atom in r²SCAN with 4f frozen) and trigonal Te.", "No moments survive from a start with parallel spins.", "The band gap is indirect, from Γ to a point near k = (0, 0, 0.06). At their nearest, the two edges' k-points lie 0.08 Å⁻¹ apart. The least direct gap lies at a point near k = (0, 0, 0.03). Here k is in the reciprocal axes of the conventional cell.", "In VASP's r²SCAN, the gap with spin–orbit coupling is 1.01 eV, against 1.07 eV without it."], "on_the_method": {"known_error": "On compounds with a large volume per atom in our tests, it missed measured formation enthalpies by 0.06 eV per atom and volumes by 1.7% on average. Its competing phases and elements may have used any of our builds. Put on one zero, their energies agreed within 0.13 meV per atom in nine of ten, but about one magnetic run in fifty ended in another state."}}, "run_times": {"relaxation_and_ground_state": ["The learned potential PET-OMat, first guess at the structure, which DFT may not use (8 atoms): 5 s on 4 vCPUs (AMD EPYC).", "Our DFT code, r²SCAN+rVV10 single point, 2 runs (8 atoms): 21 s (168 k-points) and 36 s (48 k-points, spin-polarised) on 4 vCPUs (Intel Xeon).", "Our DFT code, r²SCAN+rVV10 relaxation (8 atoms, 48 k-points, 5 steps): 22 s on 4 vCPUs (Intel Xeon).", "Our DFT code, r²SCAN+rVV10 single point with band energies, 5 runs (8 atoms, 48 k-points): from 15 s (bands at 11 k-points) to 35 s (bands at 60 k-points) on 4 vCPUs (Intel Xeon), summing to 1.8 min."]}}